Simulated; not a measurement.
{"formula": "C6H24N4O8", "space_group": "P-1", "property": "spin–orbit splittings at the band edges", "method": {"name": "r²SCAN with spin–orbit coupling", "program": "dft", "known_error": "In our tests on 11 semiconductors with no atom heavier than tellurium, r²SCAN's split-off energies were typically 5% under the measured ones (in Carrier and Wei, arXiv:cond-mat/0403409), while its gaps are usually too narrow, and its spin splittings have had only one test against measurement (Sakano et al., arXiv:1205.3005)."}, "notes": ["The bands, and so the gap, were made self-consistent with spin–orbit coupling, with no atom moved.", "The crystal has an inversion, which with time reversal keeps every level twofold, so no band's spins are split.", "Coordinates of k are in the reciprocal axes of the conventional cell.", "The remaining notes are on the crystal's structure and ground state.", "In a crystal of molecules, the gap in r²SCAN+rVV10 was typically 35 to 45% narrower than by G₀W₀ in our tests."], "structure": {"cell": {"a": 6.152, "b": 6.864, "c": 8.167, "alpha": 71.64, "beta": 74.62, "gamma": 84.75}, "sites": [["C", "2i", 0.0311, 0.4756, 0.1711], ["C", "2i", 0.1803, 0.6319, 0.694], ["C", "2i", 0.1931, 0.5191, 0.2676], ["H", "2i", 0.0996, 0.7644, -0.0082], ["H", "2i", 0.1013, 0.6071, 0.356], ["H", "2i", 0.155, 0.9268, 0.6466], ["H", "2i", 0.1742, 0.1399, 0.8294], ["H", "2i", 0.2485, 0.3726, 0.3484], ["H", "2i", 0.2543, 0.5358, 0.6084], ["H", "2i", 0.2417, 0.9266, 0.3639], ["H", "2i", 0.2408, 0.1023, 0.1811], ["H", "2i", 0.308, 0.3984, -0.0035], ["H", "2i", 0.3064, 0.6441, 0.7629], ["H", "2i", 0.3662, 0.7703, 0.1588], ["H", "2i", 0.3992, 0.0179, 0.7773], ["O", "2i", 0.1287, 0.8283, 0.5878], ["O", "2i", 0.2362, 0.0214, 0.7865], ["O", "2i", 0.3179, 0.9727, 0.2359], ["O", "2i", 0.3818, 0.6313, 0.1449], ["N", "2i", 0.0381, 0.3258, 0.9369], ["N", "2i", 0.1505, 0.3426, 0.0651]], "relaxed_in": "r²SCAN+rVV10", "starting_structure": "a measured one from the Crystallography Open Database"}, "values": {"r²SCAN_gap_without_the_coupling_eV": 5.1, "r²SCAN_gap_with_the_coupling_eV": 5.1, "valence_top_at": "zone-boundary point k = (0, 0, 0.5)", "conduction_bottom_at": "near k = (0.08, 0.29, −0.04)", "valence_spin_splitting_meV": 0, "valence_spin_splitting_coefficient_α_eV_Å": 0, "conduction_spin_splitting_meV": 0, "conduction_spin_splitting_coefficient_α_eV_Å": 0}, "ground_state": {"method": "r²SCAN+rVV10", "program": "dft", "energy_above_hull_meV_per_atom": 176, "magnetic_order": "none"}, "notes_on_the_results": {"notes": ["Without the coupling, neither edge is a threefold level that lies clear of the other bands, so no split-off energy is given.", "The remaining notes are on the crystal's structure and ground state.", "Its volume ends 7% smaller than in the measured structure from which it began. The calculation leaves out thermal and zero-point expansion."]}, "run_times": {"this_property": ["r²SCAN single point, 2 runs (42 atoms): 5 s (36 k-points) and 14 s (144 k-points) on 16 vCPUs (AMD EPYC).", "r²SCAN single point with band energies, 3 runs (42 atoms, 36 k-points): from 8 s (bands at 52 k-points) to 11 s (bands at 140 k-points) on 16 vCPUs (AMD EPYC), summing to 29 s.", "r²SCAN+SOC single point with band energies (42 atoms, 36 k-points, with a search for the band edges over many further k-points): 13 s on 16 vCPUs (AMD EPYC).", "Together these used 16 vCPU-minutes."]}}